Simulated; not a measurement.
{"formula": "CsCuS4", "space_group": "P2_12_12_1", "property": "point defect", "of": {"defect": "Cu vacancy"}, "method": {"name": "r²SCAN+rVV10 supercell at one k-point, searched from several starting structures in PBEsol, corrected for its size, and set against HSE06's band edges", "program": "VASP 6.6.1, with our DFT code for the band edges and the permittivity, and pydefect 0.10.1 for the correction"}, "notes": ["Charges from +3 to −1 were calculated, in a supercell of 48 atoms whose images lie 10.2 Å apart. There, at one mean-value k-point, away from Γ, VASP relaxed 17 defect structures with PBEsol, and then, with r²SCAN+rVV10, the best at each charge that the defect held. A relaxation stops, often at its first step in the second functional, once it is predicted to gain under 4 meV more in the first or 8 meV in the second, and that gain is counted. One that runs out of steps may have up to 50 meV left. The size correction (after Kumagai and Oba) uses a static permittivity of 5.4 to 8.6 by axis.", "The remaining notes are on the crystal's structure and ground state.", "r²SCAN+rVV10 puts Cu's and Ag's filled d levels too high, so such a compound's gap is typically 0.6 to 1.1 eV too narrow, and can close."], "caution": "Some of these results are doubtful; see the notes after them.", "structure": {"cell": {"a": 5.208, "b": 8.713, "c": 13.472}, "sites": [["Cs", "4a", 0.1633, 0.0713, 0.3353], ["Cu", "4a", 0.0338, 0.1423, 0.0623], ["S", "4a", 0.0682, 0.568, 0.9239], ["S", "4a", 0.1212, 0.706, 0.5926], ["S", "4a", 0.1506, 0.3597, 0.8486], ["S", "4a", 0.1818, 0.9007, 0.0963]], "relaxed_in": "r²SCAN+rVV10", "starting_structure": "a measured one from the Crystallography Open Database"}, "values": {"host_band_gap_eV": 2.85, "stable_charges": [1, 0, -1], "transition_levels": [{"charges": "+1/0", "above_valence_band_eV": 0.49, "below_conduction_band_eV": 2.35}, {"charges": "0/-1", "above_valence_band_eV": 0.92, "below_conduction_band_eV": 1.93}], "formation_energy_with_fermi_level_at_valence_band_top_eV": {"+1": 0.09, "0": 0.59, "-1": 1.51}, "formation_energy_with_fermi_level_in_mid_gap_eV": 0.08, "growth_for_these_energies": {"favours_the_defect": "most", "chemical_potentials_from_elements_at_0_K_eV": {"Cu": -0.54}, "in_equilibrium_with": ["solid Cs₂S₅ from the Materials Project", "solid CuS₂ from the Materials Project", "solid CsCu₃S₃ from Alexandria"]}, "unpaired_electrons": {"+1": 0, "0": 1, "-1": 0}}, "ground_state": {"method": "r²SCAN+rVV10", "program": "our DFT code", "energy_above_hull_meV_per_atom": 5, "magnetic_order": "none"}, "notes_on_the_results": {"notes": ["From another starting structure this defect rearranged the whole cell, so a lower form exists, its energies are upper limits, and its levels may be wrong.", "Aligned by the mean electrostatic potential, HSE06's valence-band top lies 0.55 eV below r²SCAN+rVV10's, and its conduction-band bottom 0.31 eV above r²SCAN+rVV10's, whose gap is 1.99 eV with the supercell's settings. Unless it is said below, a deep level stays put while those edges move, so its depth changes by that edge's shift.", "At a charge of +1, its 4 nearest S (at first 2.27 to 2.33 Å away) move by up to 0.3 Å outwards and 0.7 Å inwards. At a charge of 0, with one unpaired electron, its 4 nearest S (at first 2.27 to 2.33 Å away) move by up to 0.4 Å outwards. At a charge of −1, its 4 nearest S (at first 2.27 to 2.33 Å away) move by 0.1 to 0.5 Å outwards.", "These energies put the crystal 5 meV per atom above its competing phases of other formulas, which is within the functional's error, so it is taken as level with them, which narrows the chemical potentials' range or fixes them.", "The following capture's numbers are only for information, and aren't settled, since its level may in truth be shallow. At a charge of 0 the defect can capture an electron from the conduction-band bottom, which frees 1.93 eV. The atoms then move, by 2.3 amu^½ Å in mass-weighted distance, and give 0.19 eV to phonons, so the emission peaks at 1.73 eV. Of that relaxation, 0.08 eV is the correction for the cell's size, mostly for the ions' polarisation beyond it. The motion and its forces are only those within the cell. By the forces that set off that motion, the phonons' mean energy is 28 meV, and so the Huang–Rhys factor is 6.9. That makes the band 0.17 eV wide at half its height in the cold, and 0.25 eV at 300 K. The two states' parabolas cross 3.9 eV up, which is the classical barrier to capture without light. Any error in HSE06's gap passes into these energies.", "With the Fermi level at the valence-band top, the formation energy is 1.72 eV at a charge of +3. By these runs that charge is never stable, and in a larger cell the defect may not keep it.", "With the Fermi level less than 1.34 eV below the conduction-band bottom its energy is below zero, so it would form until it had pushed the Fermi level back.", "The level (+1/0) lies inside r²SCAN's own valence band, and would leave the gap if it moved with that edge to HSE06's. The depth of the level (0/−1) is nearly all the valence-band top's move to HSE06's and the size correction, so it may in truth be shallow. HSE06 often makes so wide a gap too narrow, by a few tenths of an eV or, in the widest, by over 2 eV, so levels may lie further from one edge or both than is given, and one just inside the true gap may be missed. The edges' error also passes into the formation energies of charged states, and of those with a shallow or localised carrier.", "The remark that a lower form exists rests on a run at a charge of −3, beyond the charges that were calculated here. So a further charge may be stable, but that doesn't show a lower form at any of these."], "on_the_method": {"known_error": "This sort of defect wasn't checked systematically, but donors' levels deeper than 0.1 eV were 0.4 eV from measured ones on average, and anion vacancies' 0.6 eV; formation energies were 0.5 eV off for Schottky and Frenkel pairs, nearly all in halides, and a like calculation of neutral oxygen vacancies was 0.8 eV off."}}, "run_times": {"this_property": ["Our DFT code, r²SCAN single point (24 atoms, 16 k-points): 16 s on 4 vCPUs (AMD EPYC).", "Our DFT code, r²SCAN single point (24 atoms, 60 k-points): 18 s on 16 vCPUs (AMD EPYC).", "Our DFT code, r²SCAN single point with band energies, 3 runs (24 atoms, 16 k-points): from 12 s (bands at 19 k-points) to 35 s (bands at 48 k-points) on 16 vCPUs (AMD EPYC), summing to 64 s.", "Our DFT code, HSE06 single point with band energies (24 atoms, 20 k-points, bands at 3 k-points): 5.0 min on 32 vCPUs (Intel Xeon).", "Our DFT code, r²SCAN single point with band energies (24 atoms, 54 k-points, bands at 4 k-points): 11 s on 16 vCPUs (AMD EPYC).", "Our DFT code, r²SCAN DFPT Γ-point phonons, permittivity and Born charges with their ground state (24 atoms, 30 k-points, further k-points of its own for the field's response): 2.4 min on 16 vCPUs (AMD EPYC).", "pydefect, finite-size charge corrections, 19 runs: 2 to 4 s each on 4 vCPUs, summing to 45 s.", "Its runs, timed or not, include those on the perfect crystal, and any on an element, but not those behind its hull of competing phases."]}}